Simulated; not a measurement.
{"formula": "FeSb", "space_group": "P6_3/mmc", "property": "magnetic moments under pressure", "method": {"name": "r²SCAN, from cells of slightly less and more volume with the shape and atoms relaxed, at 0 K", "program": "dft", "known_error": "In our tests of r²SCAN on three strongly magnetic metals, the net moment's fall with pressure was within 12% of the measured one in two of them, but three times too small in YFe₂, and in 29 crystals whose d ln m/d ln V was 1 or more, another meta-GGA found no magnetic order in half, and typically differed by a factor of two in the rest."}, "notes": ["The values leave out spin–orbit coupling.", "The remaining notes are on the crystal's structure and ground state.", "r²SCAN puts the magnetic metals Cr, Fe and Co too low in energy beside many of their compounds, so one that has been made can seem unstable, most of all where that element is among its competing phases.", "r²SCAN can give a metal moments that are too large, or that the real one lacks, and can choose the wrong order."], "caution": "The crystal's structure or ground state is in some doubt; see the notes after the results.", "structure": {"cell": {"a": 4.087, "c": 5.107}, "sites": [["Fe", "2a", 0, 0, 0], ["Sb", "2c", "1/3", "2/3", 0.25]], "relaxed_in": "r²SCAN", "starting_structure": "a calculated one from the Materials Project"}, "values": {"log_moment_slope_with_log_volume": 1.24, "hydrostatic_bulk_modulus_GPa": 72.7}, "ground_state": {"method": "r²SCAN", "program": "dft", "energy_above_hull_meV_per_atom": 90, "magnetic_order": "antiferromagnetic"}, "notes_on_the_results": {"notes": ["With 2% less and more volume (steps of 0.02 in ln V), and the shape and atoms relaxed, in the same magnetic order, the pressure changes by +1.51 and −1.39 GPa, which is a bulk modulus of 72.7 GPa. Each 1% of volume changes a by 0.33% and c by 0.34%.", "The integral of the spin density's size, which is 1.40 μB per atom, changes by −2.56% when squeezed and by +2.41% when stretched, so d ln m/d ln V is 1.24.", "The remaining notes are on the crystal's structure and ground state.", "In its magnetic order, a distortion strains the crystal by up to 1.1% and shifts atoms by up to 0.04 Å, which is averaged out in the structure that is given."]}, "run_times": {"this_property": ["r²SCAN relaxation in a fixed cell, 8 runs (16 atoms, 280 k-points, spin-polarised): from 27 s (2 steps) to 46 s (4 steps) on 16 vCPUs (AMD EPYC), summing to 4.8 min."]}}